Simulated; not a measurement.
{"series": "on α-cristobalite SiO₂(101) with 4.9 single silanols per nm²: first SbL₃ binds at O–H and loses L as HL; and in this step Se(SiMe₃)₂ binds to the grafted group, whose L leaves with one SiMe₃", "what_changes": "the ligand L", "about": "These values are gathered from the members' own records, and the series may have further members that aren't given here. A pair of members is compared in the methods that have both. The methods disagree on it if two put it in opposite orders, each by more than any stated margin, and it's otherwise too close to tell if one is within that margin. Signs are counted likewise. A percentage is null where the mean size is within the margin. Agreement between methods doesn't show that they're right.", "quantities": [{"quantity": "the barrier from the lowest earlier minimum on the surface to the saddle, in eV", "methods_and_checks": ["Plane-wave PAW DFT on slabs in the DFT code, with no zero-point terms. A learned potential proposed the structures, r²SCAN+rVV10 converged them, and any other method is a single point on those. This sort of step hasn't been checked against measurements. Where 17 of our saddles' energies from the gas were set against experiments, mostly for small molecules on silicon and metals, r²SCAN+rVV10 was off by 0.38 eV on average (70% of their mean size), and too low in 16. On the same structures the error was 0.30 eV (55%) in rev-vdW-DF2, 0.28 eV (51%) in RPBE. RPBE has no dispersion term, so can put a state that dispersion binds, as it does a large adsorbed molecule, far too high. The methods' agreement is therefore also counted without it."], "members": [{"member": "Cl", "note": "Its own record lists a doubt.", "r²SCAN+rVV10": 1.18, "HSE06-D3(BJ)": 1.21, "rev-vdW-DF2": 1.11, "RPBE": 1.34, "ωB97M-V": 1.28}, {"member": "OEt", "note": "Its own record lists a doubt.", "r²SCAN+rVV10": 0.93, "HSE06-D3(BJ)": 1.13, "rev-vdW-DF2": 0.91, "RPBE": 1.22, "ωB97M-V": 1.02}], "agreement": {"margin": 0.03, "all methods but RPBE": {"on_each_member's_sign": {"agree": 2, "disagree": 0}, "on_each_pair's_order": {"agree": 1, "disagree": 0}}, "all methods": {"on_each_member's_sign": {"agree": 2, "disagree": 0}, "on_each_pair's_order": {"agree": 1, "disagree": 0}}, "HSE06-D3(BJ) against r²SCAN+rVV10": {"on_each_member's_sign": {"agree": 2, "disagree": 0}, "on_each_pair's_order": {"agree": 1, "disagree": 0}, "mean_difference": 0.115, "mean_absolute_difference_as_percent_of_the_mean_size": 10.9, "mean_absolute_difference_in_changes_between_members_as_percent_of_their_mean_size": 68.0}, "rev-vdW-DF2 against r²SCAN+rVV10": {"on_each_member's_sign": {"agree": 2, "disagree": 0}, "on_each_pair's_order": {"agree": 1, "disagree": 0}, "mean_difference": -0.045, "mean_absolute_difference_as_percent_of_the_mean_size": 4.3, "mean_absolute_difference_in_changes_between_members_as_percent_of_their_mean_size": 20.0}, "ωB97M-V against r²SCAN+rVV10": {"on_each_member's_sign": {"agree": 2, "disagree": 0}, "on_each_pair's_order": {"agree": 1, "disagree": 0}, "mean_difference": 0.095, "mean_absolute_difference_as_percent_of_the_mean_size": 9.0, "mean_absolute_difference_in_changes_between_members_as_percent_of_their_mean_size": 4.0}, "RPBE against r²SCAN+rVV10": {"on_each_member's_sign": {"agree": 2, "disagree": 0}, "on_each_pair's_order": {"agree": 1, "disagree": 0}, "mean_difference": 0.225, "mean_absolute_difference_as_percent_of_the_mean_size": 21.3, "mean_absolute_difference_in_changes_between_members_as_percent_of_their_mean_size": 52.0}}}, {"quantity": "the largest rise on the whole way from the reactants to the products, any desorption included, in eV", "methods_and_checks": ["Plane-wave PAW DFT on slabs in the DFT code, with no zero-point terms. A learned potential proposed the structures, r²SCAN+rVV10 converged them, and any other method is a single point on those. This sort of step hasn't been checked against measurements. Where 17 of our saddles' energies from the gas were set against experiments, mostly for small molecules on silicon and metals, r²SCAN+rVV10 was off by 0.38 eV on average (70% of their mean size), and too low in 16. On the same structures the error was 0.30 eV (55%) in rev-vdW-DF2, 0.28 eV (51%) in RPBE. RPBE has no dispersion term, so can put a state that dispersion binds, as it does a large adsorbed molecule, far too high. The methods' agreement is therefore also counted without it."], "members": [{"member": "Cl", "note": "Its own record lists a doubt.", "r²SCAN+rVV10": 1.18, "HSE06-D3(BJ)": 1.21, "rev-vdW-DF2": 1.11, "RPBE": 1.62, "ωB97M-V": 1.28}, {"member": "OEt", "note": "Its own record lists a doubt.", "r²SCAN+rVV10": 0.93, "HSE06-D3(BJ)": 1.13, "rev-vdW-DF2": 0.91, "RPBE": 1.48, "ωB97M-V": 1.02}], "agreement": {"margin": 0.03, "all methods but RPBE": {"on_each_member's_sign": {"agree": 2, "disagree": 0}, "on_each_pair's_order": {"agree": 1, "disagree": 0}}, "all methods": {"on_each_member's_sign": {"agree": 2, "disagree": 0}, "on_each_pair's_order": {"agree": 1, "disagree": 0}}, "HSE06-D3(BJ) against r²SCAN+rVV10": {"on_each_member's_sign": {"agree": 2, "disagree": 0}, "on_each_pair's_order": {"agree": 1, "disagree": 0}, "mean_difference": 0.115, "mean_absolute_difference_as_percent_of_the_mean_size": 10.9, "mean_absolute_difference_in_changes_between_members_as_percent_of_their_mean_size": 68.0}, "rev-vdW-DF2 against r²SCAN+rVV10": {"on_each_member's_sign": {"agree": 2, "disagree": 0}, "on_each_pair's_order": {"agree": 1, "disagree": 0}, "mean_difference": -0.045, "mean_absolute_difference_as_percent_of_the_mean_size": 4.3, "mean_absolute_difference_in_changes_between_members_as_percent_of_their_mean_size": 20.0}, "ωB97M-V against r²SCAN+rVV10": {"on_each_member's_sign": {"agree": 2, "disagree": 0}, "on_each_pair's_order": {"agree": 1, "disagree": 0}, "mean_difference": 0.095, "mean_absolute_difference_as_percent_of_the_mean_size": 9.0, "mean_absolute_difference_in_changes_between_members_as_percent_of_their_mean_size": 4.0}, "RPBE against r²SCAN+rVV10": {"on_each_member's_sign": {"agree": 2, "disagree": 0}, "on_each_pair's_order": {"agree": 1, "disagree": 0}, "mean_difference": 0.495, "mean_absolute_difference_as_percent_of_the_mean_size": 46.9, "mean_absolute_difference_in_changes_between_members_as_percent_of_their_mean_size": 44.0}}}, {"quantity": "the saddle's energy from the gas, in eV", "methods_and_checks": ["Plane-wave PAW DFT on slabs in the DFT code, with no zero-point terms. A learned potential proposed the structures, r²SCAN+rVV10 converged them, and any other method is a single point on those. This sort of step hasn't been checked against measurements. Where 17 of our saddles' energies from the gas were set against experiments, mostly for small molecules on silicon and metals, r²SCAN+rVV10 was off by 0.38 eV on average (70% of their mean size), and too low in 16. On the same structures the error was 0.30 eV (55%) in rev-vdW-DF2, 0.28 eV (51%) in RPBE. RPBE has no dispersion term, so can put a state that dispersion binds, as it does a large adsorbed molecule, far too high. The methods' agreement is therefore also counted without it."], "members": [{"member": "Cl", "note": "Its own record lists a doubt.", "r²SCAN+rVV10": 0.15, "HSE06-D3(BJ)": 0.0, "rev-vdW-DF2": 0.15, "RPBE": 1.62, "ωB97M-V": 0.21}, {"member": "OEt", "note": "Its own record lists a doubt.", "r²SCAN+rVV10": 0.17, "HSE06-D3(BJ)": 0.16, "rev-vdW-DF2": 0.21, "RPBE": 1.48, "ωB97M-V": 0.2}], "agreement": {"margin": 0.03, "all methods but RPBE": {"on_each_member's_sign": {"agree": 1, "disagree": 0, "too_close_to_tell": 1}, "on_each_pair's_order": {"agree": 0, "disagree": 0, "too_close_to_tell": 1}}, "all methods": {"on_each_member's_sign": {"agree": 1, "disagree": 0, "too_close_to_tell": 1}, "on_each_pair's_order": {"agree": 0, "disagree": 1}}, "HSE06-D3(BJ) against r²SCAN+rVV10": {"on_each_member's_sign": {"agree": 1, "disagree": 0, "too_close_to_tell": 1}, "on_each_pair's_order": {"agree": 0, "disagree": 0, "too_close_to_tell": 1}, "mean_difference": -0.08, "mean_absolute_difference_as_percent_of_the_mean_size": 50.0, "mean_absolute_difference_in_changes_between_members_as_percent_of_their_mean_size": null}, "rev-vdW-DF2 against r²SCAN+rVV10": {"on_each_member's_sign": {"agree": 2, "disagree": 0}, "on_each_pair's_order": {"agree": 0, "disagree": 0, "too_close_to_tell": 1}, "mean_difference": 0.02, "mean_absolute_difference_as_percent_of_the_mean_size": 12.5, "mean_absolute_difference_in_changes_between_members_as_percent_of_their_mean_size": null}, "ωB97M-V against r²SCAN+rVV10": {"on_each_member's_sign": {"agree": 2, "disagree": 0}, "on_each_pair's_order": {"agree": 0, "disagree": 0, "too_close_to_tell": 1}, "mean_difference": 0.045, "mean_absolute_difference_as_percent_of_the_mean_size": 28.1, "mean_absolute_difference_in_changes_between_members_as_percent_of_their_mean_size": null}, "RPBE against r²SCAN+rVV10": {"on_each_member's_sign": {"agree": 2, "disagree": 0}, "on_each_pair's_order": {"agree": 0, "disagree": 0, "too_close_to_tell": 1}, "mean_difference": 1.39, "mean_absolute_difference_as_percent_of_the_mean_size": 868.8, "mean_absolute_difference_in_changes_between_members_as_percent_of_their_mean_size": null}}}, {"quantity": "the adsorption energy, in eV", "methods_and_checks": ["Plane-wave PAW DFT on slabs in the DFT code, with no zero-point terms. A learned potential proposed the structures, r²SCAN+rVV10 converged them, and any other method is a single point on those. This sort of step hasn't been checked against measurements. Where 17 of our saddles' energies from the gas were set against experiments, mostly for small molecules on silicon and metals, r²SCAN+rVV10 was off by 0.38 eV on average (70% of their mean size), and too low in 16. On the same structures the error was 0.30 eV (55%) in rev-vdW-DF2, 0.28 eV (51%) in RPBE. RPBE has no dispersion term, so can put a state that dispersion binds, as it does a large adsorbed molecule, far too high. The methods' agreement is therefore also counted without it."], "members": [{"member": "Cl", "note": "Its own record lists a doubt.", "r²SCAN+rVV10": -1.03, "HSE06-D3(BJ)": -1.21, "rev-vdW-DF2": -0.96, "RPBE": 0.28, "ωB97M-V": -1.07}, {"member": "OEt", "note": "Its own record lists a doubt.", "r²SCAN+rVV10": -0.76, "HSE06-D3(BJ)": -0.97, "rev-vdW-DF2": -0.7, "RPBE": 0.26, "ωB97M-V": -0.82}], "agreement": {"margin": 0.03, "all methods but RPBE": {"on_each_member's_sign": {"agree": 2, "disagree": 0}, "on_each_pair's_order": {"agree": 1, "disagree": 0}}, "all methods": {"on_each_member's_sign": {"agree": 0, "disagree": 2}, "on_each_pair's_order": {"agree": 0, "disagree": 0, "too_close_to_tell": 1}}, "HSE06-D3(BJ) against r²SCAN+rVV10": {"on_each_member's_sign": {"agree": 2, "disagree": 0}, "on_each_pair's_order": {"agree": 1, "disagree": 0}, "mean_difference": -0.195, "mean_absolute_difference_as_percent_of_the_mean_size": 21.8, "mean_absolute_difference_in_changes_between_members_as_percent_of_their_mean_size": 11.1}, "rev-vdW-DF2 against r²SCAN+rVV10": {"on_each_member's_sign": {"agree": 2, "disagree": 0}, "on_each_pair's_order": {"agree": 1, "disagree": 0}, "mean_difference": 0.065, "mean_absolute_difference_as_percent_of_the_mean_size": 7.3, "mean_absolute_difference_in_changes_between_members_as_percent_of_their_mean_size": 3.7}, "ωB97M-V against r²SCAN+rVV10": {"on_each_member's_sign": {"agree": 2, "disagree": 0}, "on_each_pair's_order": {"agree": 1, "disagree": 0}, "mean_difference": -0.05, "mean_absolute_difference_as_percent_of_the_mean_size": 5.6, "mean_absolute_difference_in_changes_between_members_as_percent_of_their_mean_size": 7.4}, "RPBE against r²SCAN+rVV10": {"on_each_member's_sign": {"agree": 0, "disagree": 2}, "on_each_pair's_order": {"agree": 0, "disagree": 0, "too_close_to_tell": 1}, "mean_difference": 1.17, "mean_absolute_difference_as_percent_of_the_mean_size": 130.2, "mean_absolute_difference_in_changes_between_members_as_percent_of_their_mean_size": 107.4}}}, {"quantity": "the reaction energy, in eV", "methods_and_checks": ["Plane-wave PAW DFT on slabs in the DFT code, with no zero-point terms. A learned potential proposed the structures, r²SCAN+rVV10 converged them, and any other method is a single point on those. This sort of step hasn't been checked against measurements. Where 17 of our saddles' energies from the gas were set against experiments, mostly for small molecules on silicon and metals, r²SCAN+rVV10 was off by 0.38 eV on average (70% of their mean size), and too low in 16. On the same structures the error was 0.30 eV (55%) in rev-vdW-DF2, 0.28 eV (51%) in RPBE. RPBE has no dispersion term, so can put a state that dispersion binds, as it does a large adsorbed molecule, far too high. The methods' agreement is therefore also counted without it."], "members": [{"member": "Cl", "note": "Its own record lists a doubt.", "r²SCAN+rVV10": -0.68, "HSE06-D3(BJ)": -0.75, "rev-vdW-DF2": -0.63, "RPBE": -0.15, "ωB97M-V": -0.68}, {"member": "OEt", "note": "Its own record lists a doubt.", "r²SCAN+rVV10": -0.75, "HSE06-D3(BJ)": -0.82, "rev-vdW-DF2": -0.72, "RPBE": -0.56, "ωB97M-V": -0.74}], "agreement": {"margin": 0.03, "all methods but RPBE": {"on_each_member's_sign": {"agree": 2, "disagree": 0}, "on_each_pair's_order": {"agree": 1, "disagree": 0}}, "all methods": {"on_each_member's_sign": {"agree": 2, "disagree": 0}, "on_each_pair's_order": {"agree": 1, "disagree": 0}}, "HSE06-D3(BJ) against r²SCAN+rVV10": {"on_each_member's_sign": {"agree": 2, "disagree": 0}, "on_each_pair's_order": {"agree": 1, "disagree": 0}, "mean_difference": -0.07, "mean_absolute_difference_as_percent_of_the_mean_size": 9.8, "mean_absolute_difference_in_changes_between_members_as_percent_of_their_mean_size": 0.0}, "rev-vdW-DF2 against r²SCAN+rVV10": {"on_each_member's_sign": {"agree": 2, "disagree": 0}, "on_each_pair's_order": {"agree": 1, "disagree": 0}, "mean_difference": 0.04, "mean_absolute_difference_as_percent_of_the_mean_size": 5.6, "mean_absolute_difference_in_changes_between_members_as_percent_of_their_mean_size": 28.6}, "ωB97M-V against r²SCAN+rVV10": {"on_each_member's_sign": {"agree": 2, "disagree": 0}, "on_each_pair's_order": {"agree": 1, "disagree": 0}, "mean_difference": 0.005, "mean_absolute_difference_as_percent_of_the_mean_size": 0.7, "mean_absolute_difference_in_changes_between_members_as_percent_of_their_mean_size": 14.3}, "RPBE against r²SCAN+rVV10": {"on_each_member's_sign": {"agree": 2, "disagree": 0}, "on_each_pair's_order": {"agree": 1, "disagree": 0}, "mean_difference": 0.36, "mean_absolute_difference_as_percent_of_the_mean_size": 50.3, "mean_absolute_difference_in_changes_between_members_as_percent_of_their_mean_size": 485.7}}}]}